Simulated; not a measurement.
{"material": "PtSSe (Se–Pt–S from the bottom) on H-MoTe₂, parallel", "series": ["One layer on H-MoTe₂, parallel, on a common lattice: the upper layer changes", "PtSSe (Se–Pt–S from the bottom) on one layer, parallel, on a common lattice: the lower layer changes"], "method": "Plane-wave PAW DFT in VASP, with static nuclei and a dipole correction, for a free-standing stack. It's relaxed in r²SCAN+rVV10 at 400 eV and 12×12 k-points, and again in each of rev-vdW-DF2, optB86b-vdW and LDA, on that method's own lattice. The layers are strained to one lattice, at which their tensions cancel, so there is no moiré. HSE06-D3(BJ) gives single points on the r²SCAN+rVV10 structures, at 350 eV and 9×9 k-points. Levels are generalised Kohn–Sham ones, on the mesh and the lines of symmetry, or for HSE06 on its mesh and at the main method's edges and valleys. Spin–orbit coupling is left out unless it's named, and starts with spin were tried in r²SCAN+rVV10. Each layer's type of structure is assumed, and it may never have been made in that form. The whole upper layer is shifted along the cell's long diagonal, and at each shift only its mean place in the plane is held. Each stacking keeps its symmetry, which in the hollows is threefold. Barriers and stresses are read from a Fourier series through those energies and slopes. Real bilayers switch by moving their walls, so the barrier gives no coercive field. The FFT grids are set by hand, so that compared runs share them, and VASP warns wherever one is under its accurate size.", "definitions": "In the eclipsed stacking the facing anions lie over each other, and the hollow ones are a third and two thirds of the cell's long diagonal from it. A stacking's letters are its planes' sites from the bottom, with capitals for the anions and a space between layers. Two layers are parallel if the sites run the same way from the first plane of each to its second. The binding energy is against the layers alone on the same lattice, per area of one interface, and a spacing is between the facing planes of atoms. The potential's step is the electrostatic potential in the vacuum above less that below, and so is positive where the dipole points up. An electron's vacuum level is that much higher below than above. The polarisation is the dipole per area, which is ε₀ times the step. The moved electrons are those that cross the middle of a gap as the layers are put together.", "known_errors": ["Against measurements, r²SCAN+rVV10's mean absolute error, as a share of their mean, is 16% for the steps of BN's and four dichalcogenides' parallel stacks of 2 to 6 layers (chiefly Wang et al., arXiv:2108.07659, and Cao et al., arXiv:2407.20303; 14 values, mostly too low; 18% in changes between like cases, with 13 of 16 the right way; mark met); 2.8% for a BN bilayer's steps up to 1.7 GPa (arXiv:2609.30491; 5 values, mostly too high; 13% in changes between like cases, with 10 of 10 the right way; mark met); 6% for the splittings at K between the layers of WSe₂ (2 values; 36% in changes between like cases, with 1 of 1 the right way; mark met); 7% for bilayers' shear modes (10 values, mostly too low; 29% in changes between like cases, with 4 of 4 the right way; mark met); 6% for their breathing modes (7 values, mostly too low; 48% in changes between like cases, with 5 of 5 the right way; mark met); 51% for a shear wall's width in WS₂ (Weston et al., arXiv:1911.12664, who don't define it; 1 value, too high; mark missed); 0.3% for hexagonal layers' lattice constants, against their bulk crystals' (11 values, mostly too high; 2.2% in changes between like cases, with 53 of 53 the right way; mark met); 1.6% for the distances between layers' middles, against their bulk crystals' (13 values, mostly too high; 3.4% in changes between like cases, with 67 of 67 the right way; mark met). The marks are our own, and were set beforehand.", "Barriers and binding energies weren't checked against measurements. In an early sample of these bilayers, the bridge's energy differs from the RPA's by 6% (40 cases, and 30% at worst) in r²SCAN+rVV10, and by 77% (40 cases, mostly above, and 124% at worst) in HSE06-D3(BJ). Neither the RPA nor HSE06-D3(BJ) has its own spacings, on which that energy depends steeply.", "The LDA has no long-range dispersion. Its binding energies in an early sample of bilayers differ from r²SCAN+rVV10's by 34% (144 cases, mostly below, and 50% at worst).", "In an early sample, Quantum ESPRESSO differs from VASP by 7% (47 cases, mostly below, and at worst −9.9 against +1.9 mV) in the step, and 11% (56 cases, mostly below, and 18% at worst) in the bridge's energy. Each such percentage is the sum of the differences' sizes over the sum of the values'. A later case can differ by more than the sample's worst.", "A Janus layer's own step differs between the codes through Quantum ESPRESSO's potentials, which were made for PBE. In one MoSSe layer its step is 11% under VASP's with PseudoDojo's and 5% over with SG15's, while harder potentials move VASP's by under 2%.", "Band edges and gaps weren't checked against measurements. These methods' gaps, HSE06's included, are usually under a free layer's quasiparticle gap."], "layers_from_the_bottom": [{"layer": "H-MoTe₂", "structure": "trigonal prismatic (H)", "r²SCAN+rVV10": {"own_lattice_constant_A": 3.536, "strain_percent": 0.99, "size_of_its_own_step_V": 0.0}}, {"layer": "PtSSe (Se–Pt–S from the bottom)", "structure": "octahedral (T)", "r²SCAN+rVV10": {"own_lattice_constant_A": 3.607, "strain_percent": -0.98, "size_of_its_own_step_V": 0.736}}], "symmetry": "The two hollow stackings aren't related by symmetry, so they can differ in energy, and their dipoles needn't be opposite.", "lattice_constant_A": {"r²SCAN+rVV10": 3.571, "rev-vdW-DF2": 3.573, "optB86b-vdW": 3.569, "LDA": 3.526}, "binding_energy_in_the_lower_hollow_meV_per_A2": {"r²SCAN+rVV10": 19.97, "LDA": 13.89}, "stackings": {"first hollow": {"sites": "AbA BcA", "spacing_A": {"r²SCAN+rVV10": 3.32, "rev-vdW-DF2": 3.182, "optB86b-vdW": 3.187, "LDA": 3.034}, "potential's_step_mV": {"r²SCAN+rVV10": -929.2, "rev-vdW-DF2": -961.4, "optB86b-vdW": -958.1, "LDA": -964.2, "HSE06-D3(BJ)": -939.7}, "upward_force_left_on_the_upper_layer_eV_per_A_per_cell": {"HSE06-D3(BJ)": -0.178}, "electrons_moved_up_1e12_per_cm2": {"r²SCAN+rVV10": [6.29]}, "shear_mode_of_rigid_layers_per_cm": {"r²SCAN+rVV10": 15.6, "optB86b-vdW": 17.2, "LDA": 20.0}, "breathing_mode_of_rigid_layers_per_cm": {"r²SCAN+rVV10": 24.0, "rev-vdW-DF2": 25.0, "optB86b-vdW": 24.9, "LDA": 26.6}, "gap_eV": {"r²SCAN+rVV10": 1.103, "rev-vdW-DF2": 1.005, "rev-vdW-DF2 with spin–orbit coupling": 0.871, "optB86b-vdW": 1.026, "LDA": 0.908, "HSE06": 1.421}, "valence_and_conduction_edges_against_the_vacuum_above_eV": {"r²SCAN+rVV10": [-6.053, -4.95], "rev-vdW-DF2": [-6.089, -5.084], "rev-vdW-DF2 with spin–orbit coupling": [-5.975, -5.104], "optB86b-vdW": [-6.051, -5.025], "LDA": [-5.995, -5.087], "HSE06": [-6.194, -4.774]}, "their_places": {"r²SCAN+rVV10": ["K, with 100% and 0% on the layers from the bottom", "K, with 100% and 0% on the layers from the bottom"], "rev-vdW-DF2 with spin–orbit coupling": ["0.20 of the way from Γ to K, with 62% and 38% on the layers from the bottom", "0.73 of the way from Γ to K, with 21% and 79% on the layers from the bottom"], "HSE06": ["K, with 100% and 0% on the layers from the bottom", "K, with 100% and 0% on the layers from the bottom"]}}, "second hollow": {"sites": "AbA CaB", "energy_over_the_first_hollow_meV_per_cell": {"r²SCAN+rVV10": 2.74, "LDA": 4.27, "HSE06-D3(BJ)": 12.55}, "spacing_A": {"r²SCAN+rVV10": 3.36, "rev-vdW-DF2": 3.22, "optB86b-vdW": 3.225, "LDA": 3.093}, "potential's_step_mV": {"r²SCAN+rVV10": -794.4, "rev-vdW-DF2": -810.0, "optB86b-vdW": -809.7, "LDA": -762.8, "HSE06-D3(BJ)": -805.4}, "upward_force_left_on_the_upper_layer_eV_per_A_per_cell": {"HSE06-D3(BJ)": -0.173}, "electrons_moved_up_1e12_per_cm2": {"r²SCAN+rVV10": [2.25]}, "shear_mode_of_rigid_layers_per_cm": {"r²SCAN+rVV10": 14.5, "optB86b-vdW": 16.1, "LDA": 18.1}, "breathing_mode_of_rigid_layers_per_cm": {"r²SCAN+rVV10": 24.2, "rev-vdW-DF2": 25.5, "optB86b-vdW": 25.4, "LDA": 26.8}, "gap_eV": {"r²SCAN+rVV10": 0.961, "rev-vdW-DF2": 0.859, "rev-vdW-DF2 with spin–orbit coupling": 0.685, "optB86b-vdW": 0.865, "LDA": 0.816, "HSE06": 1.341}, "valence_and_conduction_edges_against_the_vacuum_above_eV": {"r²SCAN+rVV10": [-5.914, -4.953], "rev-vdW-DF2": [-5.96, -5.101], "rev-vdW-DF2 with spin–orbit coupling": [-5.825, -5.14], "optB86b-vdW": [-5.911, -5.046], "LDA": [-5.904, -5.088], "HSE06": [-6.055, -4.713]}, "their_places": {"r²SCAN+rVV10": ["K, with 99% and 1% on the layers from the bottom", "0.73 of the way from Γ to K, with 8% and 92% on the layers from the bottom"], "rev-vdW-DF2 with spin–orbit coupling": ["K, with 98% and 2% on the layers from the bottom", "0.73 of the way from Γ to K, with 10% and 90% on the layers from the bottom"], "HSE06": ["K, with 99% and 1% on the layers from the bottom", "0.73 of the way from Γ to K, with 11% and 89% on the layers from the bottom"]}}, "bridge": {"sites": "midway between the hollows", "energy_over_the_first_hollow_meV_per_cell": {"r²SCAN+rVV10": 19.96, "LDA": 29.04, "HSE06-D3(BJ)": 45.18}, "spacing_A": {"r²SCAN+rVV10": 3.474, "LDA": 3.245}, "potential's_step_mV": {"r²SCAN+rVV10": -842.5, "LDA": -833.3, "HSE06-D3(BJ)": -855.8}, "upward_force_left_on_the_upper_layer_eV_per_A_per_cell": {"HSE06-D3(BJ)": -0.161}}, "eclipsed": {"sites": "AbA AbC", "energy_over_the_first_hollow_meV_per_cell": {"r²SCAN+rVV10": 85.41, "LDA": 95.18, "HSE06-D3(BJ)": 179.42}, "spacing_A": {"r²SCAN+rVV10": 4.058, "rev-vdW-DF2": 3.963, "optB86b-vdW": 3.961, "LDA": 3.96}, "potential's_step_mV": {"r²SCAN+rVV10": -780.8, "rev-vdW-DF2": -792.9, "optB86b-vdW": -793.2, "LDA": -749.9, "HSE06-D3(BJ)": -805.9}, "upward_force_left_on_the_upper_layer_eV_per_A_per_cell": {"HSE06-D3(BJ)": -0.119}}}, "sliding_between_the_hollows": {"change_in_the_step_from_the_first_to_the_second_mV": {"r²SCAN+rVV10": 134.8, "rev-vdW-DF2": 151.4, "optB86b-vdW": 148.5, "LDA": 201.4, "HSE06-D3(BJ)": 134.3}, "half_the_change_in_polarisation_pC_per_m": {"r²SCAN+rVV10": 0.597, "rev-vdW-DF2": 0.67, "optB86b-vdW": 0.657, "LDA": 0.892, "HSE06-D3(BJ)": 0.595}, "methods_agree_on_that_change's_sign": "yes", "methods_agree_on_the_lower_hollow": "yes", "barrier_from_the_lower_hollow_meV_per_cell": {"r²SCAN+rVV10": 19.97, "LDA": 29.04}, "barrier_from_the_lower_hollow_meV_per_A2": {"r²SCAN+rVV10": 1.808, "LDA": 2.697}, "barrier_from_the_higher_hollow_meV_per_cell": {"r²SCAN+rVV10": 17.23, "LDA": 24.77}, "largest_shear_stress_out_of_the_lower_hollow_MPa": {"r²SCAN+rVV10": 440.0, "LDA": 687.0}}, "r²SCAN+rVV10_along_the_long_diagonal": {"shift_from_the_eclipsed_stacking_A": [0.0, 1.031, 2.062, 2.577, 3.093, 3.608, 4.124, 5.155], "energy_meV_per_cell": [85.41, 55.6, 0.0, 11.33, 19.96, 12.74, 2.74, 55.65], "spacing_A": [4.058, 3.765, 3.32, 3.409, 3.474, 3.421, 3.36, 3.767], "potential's_step_mV": [-780.8, -818.8, -929.2, -892.7, -842.5, -809.0, -794.4, -798.9]}, "r²SCAN+rVV10_structure_in_the_first_hollow": {"cell_A": [[3.0927, -1.7856, 0.0], [3.0927, 1.7856, 0.0], [0.0, 0.0, 24.0]], "fractional_positions": {"Te": "0.0000 0.0000 0.3020; 0.0000 0.0000 0.4507", "Mo": "0.3333 0.3333 0.3763", "Se": "0.3333 0.3333 0.5891", "Pt": "0.6667 0.6667 0.6461", "S": "0.0000 0.0000 0.6981"}}, "run_times": ["r²SCAN+rVV10 relaxation in VASP, 15 runs (3 to 6 atoms): 45 to 283 s each on 8 vCPUs (AMD EPYC, Intel Xeon).", "r²SCAN+rVV10 relaxation in VASP, 6 runs (6 atoms): 170 to 549 s each on 16 vCPUs (AMD EPYC).", "r²SCAN+rVV10 single point and bands in VASP, 2 runs (6 atoms): 121 to 136 s each on 16 vCPUs (AMD EPYC).", "r²SCAN+rVV10 single points in VASP, 2 runs (6 atoms): 417 to 528 s each on 8 vCPUs (AMD EPYC, Intel Xeon).", "rev-vdW-DF2 relaxation in VASP, 18 runs (3 to 6 atoms): 22 to 531 s each on 8 vCPUs (AMD EPYC, Intel Xeon).", "rev-vdW-DF2 single point and bands in VASP, 2 runs (6 atoms): 107 s each on 8 vCPUs (AMD EPYC, Intel Xeon).", "rev-vdW-DF2 single point and bands with spin–orbit coupling in VASP, 2 runs (6 atoms): 310 to 965 s each on 16 vCPUs (AMD EPYC).", "rev-vdW-DF2 single points in VASP, 2 runs (6 atoms): 213 to 317 s each on 8 vCPUs (AMD EPYC, Intel Xeon).", "optB86b-vdW relaxation in VASP, 18 runs (3 to 6 atoms): 32 to 463 s each on 8 vCPUs (AMD EPYC, Intel Xeon).", "optB86b-vdW single point and bands in VASP, 2 runs (6 atoms): 88 to 112 s each on 8 vCPUs (AMD EPYC).", "optB86b-vdW single points in VASP, 2 runs (6 atoms): 185 to 247 s each on 8 vCPUs (AMD EPYC, Intel Xeon).", "LDA relaxation in VASP, 18 runs (3 to 6 atoms): 17 to 359 s each on 8 vCPUs (AMD EPYC, Intel Xeon).", "LDA single point and bands in VASP, 2 runs (6 atoms): 90 to 98 s each on 8 vCPUs (AMD EPYC, Intel Xeon).", "LDA single points in VASP, 2 runs (6 atoms): 166 to 184 s each on 8 vCPUs (AMD EPYC, Intel Xeon).", "HSE06-D3(BJ) single point in VASP, 4 runs (6 atoms): 1,138 to 6,978 s each on 32 vCPUs (AMD EPYC, Intel Xeon).", "r²SCAN+rVV10 single points with spin in VASP, 2 runs (6 atoms): 537 to 611 s each on 8 vCPUs (AMD EPYC, Intel Xeon).", "r²SCAN+rVV10 single points of the layers, together and alone, in VASP, 2 runs (6 atoms): 199 to 226 s each on 8 vCPUs (AMD EPYC, Intel Xeon)."]}